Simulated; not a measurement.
{"formula": "In2UCl6", "space_group": "P2_1/c", "property": "Bader charges", "method": {"name": "r²SCAN+U (U = 1 eV on uranium), with Bader's analysis of the density", "program": "our DFT code", "known_error": "In our tests on over 100 crystals, our DFT code's and VASP's mean charges of an element differed by 0.01 e in the median, and by about 0.3 e at most, in perchlorates, where our DFT code's match a calculation with all the electrons."}, "notes": ["A Bader charge is not an oxidation state: in a salt it's usually smaller, and in an alloy it also counts how the atoms share the space.", "Our own script averages the atoms' charges, and gives any maximum of the density on a bond between two like atoms of a non-metal or metalloid to those atoms.", "The values leave out spin–orbit coupling.", "The remaining notes are on the crystal's structure and ground state.", "The ground state's moments on uranium are the spins alone, without the orbital moments that spin–orbit coupling brings. The real moments on uranium, and their order, may be quite different, or they may vanish.", "In our tests on UO₂, CeO₂ and CeF₃, the gap in r²SCAN+U was about 1 to 3 eV too narrow (against the measured gaps in Chen and Kaltsoyannis, J. Phys. Chem. C 126, 11426, 2022; Lukens et al., Chemical Science, 2023; and Itoh et al., Journal of Luminescence, 2009).", "With spin–orbit coupling a gap in r²SCAN+U is usually too narrow, so it needn't be nearer the real one than the gap without.", "r²SCAN+U can choose the wrong magnetic order, or give one to a crystal that really has none."], "caution": "The crystal's structure or ground state is in some doubt; see the notes after the results.", "structure": {"cell": {"a": 7.235, "b": 8.608, "c": 11.749, "beta": 123.88}, "sites": [["In", "4e", 0.2808, 0.0917, 0.7547], ["U", "2a", 0, 0, 0], ["Cl", "4e", 0.132, 0.0502, 0.2554], ["Cl", "4e", 0.2345, 0.7435, 0.0714], ["Cl", "4e", 0.3522, 0.1487, 0.036]], "relaxed_in": "r²SCAN+U (U = 1 eV on uranium)", "starting_structure": "a calculated one from the Alexandria database"}, "values": {"mean_charges_e": {"In": 0.83, "U": 2.42, "Cl": -0.68}, "mean_basin_volumes_Å3": {"In": 32.1, "U": 18.9, "Cl": 34.0}}, "ground_state": {"method": "r²SCAN+U", "program": "our DFT code", "energy_above_hull_meV_per_atom": 51, "magnetic_order": "ferromagnetic", "kind_of_order_is_decided_in_this_method": false}, "notes_on_the_results": {"notes": ["The basins leave out 6% of the cell, where the density is under 0.001 electrons per bohr³.", "The remaining notes are on the crystal's structure and ground state.", "The crystal's relaxation moved far from the starting structure.", "The magnetic order is undecided, since the lowest states are too close to rank with confidence. The spins lie 7.2 Å or more apart and hardly couple, so they would be paramagnetic at all but the lowest temperatures."]}, "run_times": {"this_property": ["Our DFT code, r²SCAN+U single point with Bader charges (18 atoms, 60 k-points, spin-polarised): 65 s on 16 vCPUs (AMD EPYC)."]}}